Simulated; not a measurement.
{"formula": "TeS7Cl2", "space_group": "Pnma", "property": "spin–orbit splittings at the band edges", "method": {"name": "r²SCAN with spin–orbit coupling", "program": "dft", "known_error": "In our tests on 11 semiconductors with no atom heavier than tellurium, r²SCAN's split-off energies were typically 5% under the measured ones (in Carrier and Wei, arXiv:cond-mat/0403409), while its gaps are usually too narrow, and its spin splittings have had only one test against measurement (Sakano et al., arXiv:1205.3005)."}, "notes": ["The bands, and so the gap, were made self-consistent with spin–orbit coupling, with no atom moved.", "The crystal has an inversion, which with time reversal keeps every level twofold, so no band's spins are split.", "Coordinates of k are in the reciprocal axes of the conventional cell.", "The remaining notes are on the crystal's structure and ground state.", "In a crystal of molecules, the gap in r²SCAN+rVV10 was typically 35 to 45% narrower than by G₀W₀ in our tests."], "caution": "The crystal's structure or ground state is in some doubt; see the notes after the results.", "structure": {"cell": {"a": 8.918, "b": 8.81, "c": 13.397}, "sites": [["Te", "4c", 0.1759, 0.25, 0.0961], ["S", "4c", 0.2459, 0.25, 0.7322], ["S", "8d", 0.1399, 0.564, 0.2845], ["S", "8d", 0.1757, 0.534, 0.5289], ["S", "8d", 0.2379, 0.5375, 0.8986], ["Cl", "4c", 0.0051, 0.25, 0.9555], ["Cl", "4c", 0.4051, 0.25, 0.2092]], "relaxed_in": "r²SCAN+rVV10", "starting_structure": "a calculated one from the Materials Project"}, "values": {"r²SCAN_gap_without_the_coupling_eV": 2.36, "r²SCAN_gap_with_the_coupling_eV": 2.3, "valence_top_at": "Γ", "conduction_bottom_at": "near k = (0, 0, 0.25)", "valence_spin_splitting_meV": 0, "valence_spin_splitting_coefficient_α_eV_Å": 0, "conduction_spin_splitting_meV": 0, "conduction_spin_splitting_coefficient_α_eV_Å": 0}, "ground_state": {"method": "r²SCAN+rVV10", "program": "dft", "energy_above_hull_meV_per_atom": 0, "magnetic_order": "none"}, "notes_on_the_results": {"notes": ["Without the coupling, neither edge is a threefold level that lies clear of the other bands, so no split-off energy is given.", "The remaining notes are on the crystal's structure and ground state.", "Learned potentials relaxed some other structures of this formula and put them higher, and DFT didn't calculate them, so one may still be lower."]}, "run_times": {"this_property": ["r²SCAN single point (40 atoms, 8 k-points): 29 s on 4 vCPUs (Intel Xeon).", "r²SCAN single point (40 atoms, 36 k-points): 47 s on 16 vCPUs (Intel Xeon).", "r²SCAN single point with band energies, 2 runs (40 atoms, 8 k-points): 28 s (bands at 30 k-points) and 2.2 min (bands at 74 k-points) on 16 vCPUs.", "r²SCAN+SOC single point with band energies (40 atoms, 8 k-points, with a search for the band edges over many further k-points): 22 s on 16 vCPUs (AMD EPYC).", "Together these used 64 vCPU-minutes."]}}